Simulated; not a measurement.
{"formula": "Mg2SnGeN4", "space_group": "Pmn2_1", "property": "vacancy", "of": {"defect": "Sn vacancy", "ends_as": "N on Sn's site beside a vacancy of N", "charge": 0}, "method": {"name": "r²SCAN supercell, relaxed in a fixed cell", "program": "dft", "known_error": "In 25 pure metals the vacancy's energy was 0.3 eV from the measured one on average and up to 1.1 eV off, and five vacancies other than O's in compounds with a gap were 0.2 to 1.1 eV too low; no alloy or metallic compound was checked, and of magnetic compounds only two oxides, whose O vacancies were 0.3 and 0.9 eV too high."}, "notes": ["It is in a supercell of 64 atoms that repeats every 10.3 Å.", "In the compound the chemical potential of Sn is at most its element's, and wherever it is lower, the vacancy costs less by as much.", "Only the neutral defect was calculated, though in a crystal with a gap a charged one may cost less.", "The values leave out spin–orbit coupling.", "The remaining notes are on the crystal's structure and ground state.", "The gap in r²SCAN is typically 20 to 30% too narrow, by our tests."], "caution": "Some of these results are doubtful; see the notes after them.", "structure": {"cell": {"a": 6.532, "b": 5.856, "c": 5.329}, "sites": [["Mg", "4b", 0.249, 0.1658, 0], ["Sn", "2a", 0, 0.3462, 0.4962], ["Ge", "2a", 0, 0.6665, 0.9935], ["N", "2a", 0, 0.364, 0.1066], ["N", "2a", 0, 0.6693, 0.6445], ["N", "4b", 0.2337, 0.824, 0.1063]], "relaxed_in": "r²SCAN", "starting_structure": "a calculated one from the Alexandria database"}, "values": {"formation_energy_with_its_atom_put_in_its_element_eV": 6.82, "element_as": "grey Sn (space group Fd-3m)", "change_of_net_moment_muB": 0.0}, "ground_state": {"method": "r²SCAN", "program": "dft", "energy_above_hull_meV_per_atom": 19, "magnetic_order": "none"}, "notes_on_the_results": {"notes": ["With no atom moved, it would take 10.24 eV in a run without spin, and perhaps far less with spin.", "Relaxing moves the nearest atoms: 4 N by between 1.58 Å inwards and 0.30 Å outwards. That counts only the distance from the site, and the whole move is up to 2.33 Å. One N atom moves into the empty site and leaves its own, so the defect is an antisite beside a vacancy of N. The distances that shorten by 0.4 Å or more, to under 3.6 Å, are 2 N–N from 3.37 to 1.34 Å, 1 Mg–N from 3.90 to 2.89 Å, 1 Mg–N from 5.16 to 2.98 Å, 1 Mg–N from 4.67 to 3.18 Å, 1 Ge–N from 4.68 to 2.88 Å, 2 Mg–N from 3.83 to 3.35 Å and 7 more, which may include new bonds.", "The crystal's gap in r²SCAN is 1.95 eV, and the vacancy leaves 2.0 electrons in it, about 0.4 eV above the valence band, and 2.0 electrons in it, about 0.7 eV above the valence band, and 2.0 electrons in it, about 1.2 eV above the valence band. Further filled levels lie up to about 0.1 eV above the valence band.", "A learned potential (PET-OMat) gave DFT its first guess. It also pushed the atoms around this vacancy to look for other minima, and the lowest that it reached in that way led DFT to the form that counts. Such a search can miss a still lower one. Nine further starting structures for DFT had a new bond or two between the vacancy's anions, or one anion moved into the empty site. Those gave no clearly lower form. Also relaxed: the same site from a starting structure with an anion in the empty site, 0.11 eV higher (its largest move is N's 2.30 Å, its shortest new contact is N–N at 1.31 Å and its highest filled level lies about 0.9 eV above the valence band); the same site from a starting structure with an anion in the empty site, 0.20 eV higher (its largest move is N's 2.50 Å, its shortest new contact is N–N at 1.31 Å and its highest filled level lies about 0.9 eV above the valence band); the same site from a starting structure with bonded anions, 0.35 eV higher (its largest move is N's 2.31 Å, its shortest new contact is N–N at 1.15 Å and its highest filled level lies about 0.8 eV above the valence band); the same site from the undistorted crystal, 0.52 eV higher; the same site from a starting structure with bonded anions, 0.55 eV higher; the same site from a starting structure with bonded anions, 1.43 eV higher; the same site from a starting structure with bonded anions, 3.80 eV higher."]}, "run_times": {"this_property": ["The learned potential PET-OMat, relaxations of a supercell with a vacancy (63 atoms, 1 defect position): 43 s on 16 vCPUs (Intel Xeon).", "r²SCAN relaxation in a fixed cell, 17 runs (2×2×2 k-mesh): from 21 s (64 atoms, 5 steps) to 88 s (63 atoms, spin-polarised, 18 steps) on 16 vCPUs (AMD EPYC), summing to 12 min.", "r²SCAN single point, 28 runs (63 atoms): from 18 s to 42 s (both of those: 2×2×2 k-mesh, spin-polarised) on 16 vCPUs (AMD EPYC), summing to 12 min.", "r²SCAN single point (63 atoms, 2×2×2 k-mesh): 37 s on 4 vCPUs (AMD EPYC).", "r²SCAN single point, 2 runs (16 atoms): 6 s (32 k-points) and 19 s (108 k-points) on 4 vCPUs (Intel Xeon 6975P-C).", "Together these used 6.7 vCPU-hours.", "Its runs, timed or not, include those on the perfect crystal, but not any shared ones behind its element's energy."]}}